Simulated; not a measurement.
{"formula": "TiW4Cr", "space_group": "C2/m", "property": "Bader charges", "method": {"name": "r²SCAN, with Bader's analysis of the density", "program": "our DFT code", "known_error": "In our tests on over 100 crystals, our DFT code's and VASP's mean charges of an element differed by 0.01 e in the median, and by about 0.3 e at most, in perchlorates, where our DFT code's match a calculation with all the electrons."}, "notes": ["A Bader charge is not an oxidation state: in a salt it's usually smaller, and in an alloy it also counts how the atoms share the space.", "Our own script averages the atoms' charges, and gives any maximum of the density on a bond between two like atoms of a non-metal or metalloid to those atoms.", "Electrons between the atoms, as in an electride, count as an atom's unless the density has a maximum there.", "The values leave out spin–orbit coupling.", "The remaining notes are on the crystal's structure and ground state.", "r²SCAN puts the magnetic metals Cr, Fe and Co too low in energy beside many of their compounds, so one that has been made can seem unstable, most of all where that element is among its competing phases."], "structure": {"cell": {"a": 9.368, "b": 4.399, "c": 5.393, "beta": 125.03}, "sites": [["Ti", "2a", 0, 0, 0], ["W", "4i", 0.3278, 0, 0.6615], ["W", "4i", 0.3387, 0, 0.1707], ["Cr", "2c", 0, 0, 0.5]], "relaxed_in": "r²SCAN", "starting_structure": "a calculated one from the Alexandria database"}, "values": {"mean_charges_e": {"Ti": 1.28, "W": -0.38, "Cr": 0.23}, "mean_basin_volumes_Å3": {"Ti": 9.4, "W": 17.4, "Cr": 11.9}}, "ground_state": {"method": "r²SCAN", "program": "our DFT code", "energy_above_hull_meV_per_atom": 89, "magnetic_order": "none"}, "run_times": {"this_property": ["Our DFT code, r²SCAN single point with Bader charges (6 atoms, 972 k-points): 47 s on 4 vCPUs (AMD EPYC)."]}}